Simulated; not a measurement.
{"formula": "Y4Co2Ga5", "space_group": "P2/m", "property": "magnetic moments under pressure", "method": {"name": "r²SCAN, from cells of slightly less and more volume with the shape and atoms relaxed, at 0 K", "program": "dft", "known_error": "In our tests of r²SCAN on three strongly magnetic metals, the net moment's fall with pressure was within 12% of the measured one in two of them, but three times too small in YFe₂, and in 29 crystals whose d ln m/d ln V was 1 or more, another meta-GGA found no magnetic order in half, and typically differed by a factor of two in the rest."}, "notes": ["The remaining notes are on the crystal's structure and ground state.", "r²SCAN puts the magnetic metals Cr, Fe and Co too low in energy beside many of their compounds, so one that has been made can seem unstable, most of all where that element is among its competing phases.", "r²SCAN can give a metal moments that are too large, or that the real one lacks, and can choose the wrong order."], "caution": "The crystal's structure or ground state is in some doubt; see the notes after the results.", "structure": {"cell": {"a": 7.011, "b": 3.567, "c": 8.971, "beta": 94.91}, "sites": [["Y", "2m", 0.2477, 0, 0.5602], ["Y", "2m", 0.331, 0, 0.1359], ["Co", "2n", 0.4402, 0.5, 0.3734], ["Ga", "1b", 0, 0.5, 0], ["Ga", "2n", 0.0638, 0.5, 0.3003], ["Ga", "2n", 0.3108, 0.5, 0.8401]], "relaxed_in": "r²SCAN", "starting_structure": "a guess, made by putting other elements into a structure that a learned potential had relaxed, and scaling its cell"}, "values": {"log_moment_slope_with_log_volume": 1.22, "hydrostatic_bulk_modulus_GPa": 73.3}, "ground_state": {"method": "r²SCAN", "program": "dft", "energy_above_hull_meV_per_atom": 189, "magnetic_order": "antiferromagnetic", "kind_of_order_is_decided_in_this_method": false}, "notes_on_the_results": {"notes": ["With 2% less and more volume (steps of 0.02 in ln V), and the shape and atoms relaxed, in the same magnetic order, the pressure changes by +1.53 and −1.41 GPa, which is a bulk modulus of 73.3 GPa. Each 1% of volume changes a by 0.24%, b by 0.54% and c by 0.22%, and the angles too.", "The integral of the spin density's size, which is 0.37 μB per atom, changes by −2.45% when squeezed and by +2.44% when stretched, so d ln m/d ln V is 1.22.", "The remaining notes are on the crystal's structure and ground state.", "Started from a learned potential's guess instead, DFT relaxes the crystal into another form, with space group P2/m and 20.84 Å³ per atom, which is 30 meV per atom lower, and which the energy above the hull doesn't count.", "The magnetic order is undecided, since the lowest states are too close to rank with confidence."]}, "run_times": {"this_property": ["r²SCAN relaxation in a fixed cell, 9 runs (22 atoms, 210 k-points, spin-polarised): from 25 s (1 step) to 3.4 min (3 steps) on 16 vCPUs, summing to 20 min."]}}